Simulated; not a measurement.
{"formula": "ZnCr2VO6", "space_group": "P1", "property": "orbital make-up of the electronic states", "method": {"name": "r²SCAN+U (U = 1 eV on Cr and 1 eV on V), with Löwdin's projections of the states", "program": "our DFT code", "known_error": "In our tests on eleven compounds of Cr to Ni, VASP's U, which acts on other orbitals than our DFT code's, gave the d states 1 to 9 points more of the valence edge, in one made the lowest empty state another band's, and moved the d states' centre up by up to 0.4 eV and the anion's p down by up to 0.6 in the five where those were compared, while another choice of orbitals often changes a share by 10 to 60% of itself."}, "notes": ["Our DFT code projects the states on free atoms' orbitals, made orthogonal by Löwdin's method, and our own script averages over energy, so counts and shares are approximate.", "A shell's centre is the mean energy of the middle 80% of its filled states, over all its element's atoms, and its marks are the means around their 10% and 90% points. Its count includes its share of the bonds, so a formally empty shell has one too.", "What a shell has below the lowest energy that is counted, as in the 2s bands of N, O and F, is left out, so its count can be short.", "In our tests against measurement (in arXiv:1505.05245 and arXiv:2007.11150), r²SCAN put the d states of Zn and Cd 1.6 to 3.2 eV too high.", "Energies are from the valence-band top, and states are counted down to −12 eV, or −17 for Zn 3d. A shell may have gaps between its marks, so its centre is a mean and needn't be a level. Weight in a distant band can pull a mark far out, and the centre too.", "The U lowers the filled states of the shell that it acts on and raises the empty ones, so these figures depend on its size.", "The shares of the highest filled and the lowest empty state are means over any states that are degenerate with them. Those within 0.3 eV can differ, since a flatter band nearby can outweigh that state.", "The rest of the states lies in shells that aren't named, such as most elements' outer s, or in no orbital, as between the atoms. Most metals' empty p shells aren't projected on, so their neighbours' counts and shares take in part of that weight.", "The remaining notes are on the crystal's structure and ground state.", "In our tests on oxides, the gap in r²SCAN with a U missed measured ones by 0.5 eV on average, and was about as often too wide as too narrow.", "r²SCAN+U can choose the wrong magnetic order, or give one to a crystal that really has none."], "caution": "The crystal's structure or ground state is in some doubt; see the notes after the results.", "structure": {"cell": {"a": 4.979, "b": 5.024, "c": 5.366, "alpha": 90.88, "beta": 117.24, "gamma": 119.24}, "sites": [["Zn", "1a", 0, 0, 0], ["Cr", "1a", 0.4422, 0.2138, 0.6467], ["Cr", "1a", 0.4506, 0.7221, 0.158], ["V", "1a", 0.0416, 0.5201, 0.5526], ["O", "1a", 0.2692, 0.9262, 0.8613], ["O", "1a", 0.274, 0.8085, 0.3874], ["O", "1a", 0.5286, 0.5985, 0.8545], ["O", "1a", 0.5962, 0.4493, 0.3812], ["O", "1a", 0.9495, 0.1252, 0.3627], ["O", "1a", 0.9512, 0.3383, 0.8604]], "relaxed_in": "r²SCAN+U (U = 1 eV on Cr and 1 eV on V)", "starting_structure": "a calculated one from the Alexandria database"}, "values": {"filled_shells": {"Zn 3d": {"electrons_per_atom": 9.9, "centre_eV": -5.67, "lower_mark_eV": -6.8, "upper_mark_eV": -3.4}, "Cr 3d": {"electrons_per_atom": 4.1, "centre_eV": -2.89, "lower_mark_eV": -6.2, "upper_mark_eV": -0.8}, "V 3d": {"electrons_per_atom": 2.9, "centre_eV": -3.66, "lower_mark_eV": -6.6, "upper_mark_eV": -0.2}, "O 2p": {"electrons_per_atom": 5.0, "centre_eV": -4.23, "lower_mark_eV": -6.6, "upper_mark_eV": -1.9}}, "shares_within_0.3_eV_of_the_valence_band_top_percent": {"V 3d": 49, "O 2p": 32, "Cr 3d": 14, "Zn 3d": 1, "the rest": 4}, "shares_within_0.3_eV_of_the_conduction_band_bottom_percent": {"V 3d": 69, "O 2p": 18, "Cr 3d": 9, "the rest": 4}, "shares_of_the_highest_filled_state_percent": {"V 3d": 45, "O 2p": 35, "Cr 3d": 14, "Zn 3d": 1, "the rest": 3}, "shares_of_the_lowest_empty_state_percent": {"V 3d": 67, "O 2p": 15, "Cr 3d": 12, "the rest": 6}, "other_spins_edge_below_the_valence_band_top_eV": 1.6, "other_spins_edge_above_the_conduction_band_bottom_eV": 0.72, "top_and_bottom_have_opposite_spins": false}, "ground_state": {"method": "r²SCAN+U", "program": "our DFT code", "energy_above_hull_meV_per_atom": 76, "magnetic_order": "ferromagnetic", "kind_of_order_is_decided_in_this_method": false}, "notes_on_the_results": {"notes": ["The remaining notes are on the crystal's structure and ground state.", "The magnetic order is undecided, since the lowest states are too close to rank with confidence.", "The gap depends on the order: in r²SCAN+U and on the same k-points, another state, with opposed spins and no net moment, has a gap that is 0.30 eV wider.", "The electrons with a U may settle in several states, and this is the lowest that a search found in this cell."]}, "run_times": {"this_property": ["Our DFT code, r²SCAN+U single point with density of states (10 atoms, 392 k-points, 2,340-point k-mesh for the density of states, spin-polarised): 3.0 min on 16 vCPUs (AMD EPYC)."]}}